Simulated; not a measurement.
{"formula": "Nb4SnSiC2", "space_group": "P-6m2", "property": "Bader charges", "method": {"name": "r²SCAN, with Bader's analysis of the density", "program": "our DFT code", "known_error": "In our tests on over 100 crystals, our DFT code's and VASP's mean charges of an element differed by 0.01 e in the median, and by about 0.3 e at most, in perchlorates, where our DFT code's match a calculation with all the electrons."}, "notes": ["Sites are numbered by element in the order of the structure's list, and are given only where an element's atoms differ by 0.05 e or more.", "A Bader charge is not an oxidation state: in a salt it's usually smaller, and in an alloy it also counts how the atoms share the space.", "Our own script averages the atoms' charges, and gives any maximum of the density on a bond between two like atoms of a non-metal or metalloid to those atoms.", "Electrons between the atoms, as in an electride, count as an atom's unless the density has a maximum there.", "The values leave out spin–orbit coupling.", "The remaining notes are on the crystal's structure and ground state.", "r²SCAN puts grey tin, the reference for Sn, about 0.1 eV per atom too far below white tin, the metal (against the real difference in Mehl et al., arXiv:2010.07168). So a metal's formation energy can be about 0.1 eV too high for each Sn atom, as our fit to measured intermetallics also finds, with a wide scatter. That changes its energy above the hull only where elemental Sn is a competing phase."], "values": {"mean_charges_e": {"Nb": 1.32, "Sn": -0.66, "Si": -0.91, "C": -1.85}, "charges_of_unlike_sites_e": {"Nb1": 1.36, "Nb2": 1.27}, "mean_basin_volumes_Å3": {"Nb": 13.4, "Sn": 24.0, "Si": 18.6, "C": 11.6}}, "structure": {"cell": {"a": 3.245, "c": 13.069}, "sites": [["Nb", "2g", 0, 0, 0.3564], ["Nb", "2h", "1/3", "2/3", 0.1771], ["Sn", "1a", 0, 0, 0], ["Si", "1d", "1/3", "2/3", 0.5], ["C", "2i", "2/3", "1/3", 0.2648]], "relaxed_in": "r²SCAN", "starting_structure": "a calculated one from the Open Quantum Materials Database"}, "ground_state": {"method": "r²SCAN", "program": "our DFT code", "energy_above_hull_meV_per_atom": 85, "magnetic_order": "none"}, "run_times": {"this_property": ["Our DFT code, r²SCAN single point with Bader charges (8 atoms, 900 k-points): 18 s on 4 vCPUs (AMD EPYC)."]}}